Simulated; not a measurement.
{"title": "SiCl₂ leaving (*Si)₂SiCl₂, on Si₀.₅Ge₀.₅(100)-(2×1), with one Cl on each dimer atom (after 1 HCl), at site 6", "sort": "desorption of a product", "process": "chemical etching, by neutral molecules or atoms in a vacuum, with no ions, light or solvent", "equation": "(*Si)₂SiCl₂ → the surface without it + SiCl₂(g)", "notation": "A star marks an atom that is bound to the rest of the solid, a dot a dangling bond, and (g) one molecule or atom in the gas.", "surface": "Si₀.₅Ge₀.₅(100)-(2×1), with one Cl on each dimer atom. The surface had already been through (*GeCl)(*Si)₂SiCl + HCl(g) → (*Si)₂SiCl₂ + *GeHCl. Each earlier step gave the lowest such product that a search found, whatever its barrier.", "series": [{"series": "A surface atom desorbs with its end groups (the atom's end groups: Cl₂; the atom's bonds to the solid: 2; the earlier steps: 1 × HCl; what leaves with it: Cl₂)", "what_changes": "the surface and its site", "here": "Si₀.₅Ge₀.₅(100)-(2×1), with one Cl on each dimer atom; site 6; (*Si)₂SiCl₂"}], "method": {"slab": "The slab was cut from the bulk crystal, with 7 atomic layers and an H-capped back. The lowest 2 layers and their H are held. For this record DFT relaxed all but the 32 held atoms of the slab's 82 (Ge₂₈Si₂₈H₁₇Cl₉), in a periodic cell of 11.07 by 11.07 Å at 90° (1.22 nm²) that is 27.5 Å high. The cell's sides and the held atoms' places were set beforehand, with our DFT code, another plane-wave PAW code.", "dft": "Plane-wave PAW DFT in VASP 6.6.1, with a cutoff of 500 eV, a 2×2 mesh of k-points shifted from Γ by 0.5 and 0.5 of a step, Gaussian smearing of 0.01 eV and a dipole correction. Each gas is one molecule in a box, at the same cutoff. The PAW datasets are VASP's Cl_h, Ge_GW, H_GW and Si, whose projectors are applied in real space on slabs. Structures were converged on r²SCAN+rVV10's own forces, to 0.03 eV/Å unless a doubt says otherwise, by our optimiser, in which a learned potential only chooses the next point. Each energy is then a single point from a fresh start, with its total moment held at a whole number. Where a closed shell on a slab had orbitals that polarise easily, or a narrow gap, a start with opposed moments was tried too, and a triplet if that won, if the gap was narrow or, in r²SCAN+rVV10, if one atom had filled and empty levels close together. A molecule with a small gap was tried at other total moments. Other methods began from r²SCAN+rVV10's moments, and on a slab kept an open shell's total. The lowest state is given, and that search can miss a lower one. The values in HSE06-D3(BJ), rev-vdW-DF2 and RPBE are such single points on r²SCAN+rVV10's structures, and not those methods' own minima or saddles. RPBE has no dispersion term, so can put a state that dispersion binds, as it does a large adsorbed molecule, far too high. Short launches in RPBE start each run, seed its spins, and print the charges of r²SCAN+rVV10's orbitals, which they then hold still. Their energies and forces, of which VASP can warn, aren't used. HSE06's exact exchange is on VASP's coarser grid (PRECFOCK = Fast), which by an estimate puts about 1% of such cases off by 0.02 to 0.05 eV, or over 10% of a small value.", "search": "Paths were searched with the potential PET-MAD (PET-MAD-S 1.6, learned from r²SCAN without spin), with D3(BJ) added. From 2 choices of reacting atoms it relaxed 95 poses with the bonds half made, tried to climb from 3 of them to saddles, and drove the bonds from 10 other starts, and found 11 paths, repeats included. The choices were of these sorts: directly; with its two neighbours drawn together. 4 of the lowest paths were then tried in DFT. The record gives the lowest, preferring those without side reactions. Each saddle has a negative curvature in DFT, and was followed down on both sides. A lower path, or another reaction altogether, may exist. Beside those counts, a second search from 22 new starts, with another learned potential, offered DFT two further paths. The path that is given came from it. The lowest product was also sought by a second search, from new starts.", "zero_point_terms": "They are harmonic, from the vibrations of 11 atoms at and around the reacting bonds, with all the others held. DFT's are from central differences of 0.03 Å, which soften the turning of an X–H, so that a free H₂'s or HF's reads up to about 200i cm⁻¹. "}, "known_errors": ["Against seven measured activation energies of eliminations from silanes, halodisilanes and germanes in the gas, r²SCAN+rVV10 with zero-point terms was off by 0.18 eV on average (8%), and missed our mark on the changes between like reactions (0.28 eV off, or about 100% of their mean size). On those molecules ωB97M-V (7%) and CCSD(T) (5%) met our marks. Taking SiF₂, SiCl₂, GeCl₂ or GeBr₂ out of a whole dimer on a perfect (100) terrace needed about twice the energy that their measured desorption temperatures imply (2.1 eV or 93% more, for an assumed prefactor of 10¹⁴ per second), which missed our mark, so a real face probably loses them by another route. These checks, and any counts of repeated searches, are from calculations in our DFT code, another code. The quickest 26 of 28 steps that were searched afresh in both codes had the same sort of outcome, though in one a search found only a part of the path. Their r²SCAN+rVV10 barriers and other energies differed by a mean 0.018 eV (under 2%), and by at most 0.05 eV but for two reaction energies (0.13 and 0.28 eV), whose searches probably found different products. The other 2 weren't compared.", "In a random 44 steps with a whole barrier, a harder search from another seed moved that by a mean 0.04 eV (3%), and lowered no highest saddle by over 0.05 eV, but in two it found only a barrier 0.3 or 0.5 eV (5 or 48%) higher. Of eight with a partial or stray path, it lowered one by 1.05 eV (75% of those barriers' mean). Of 11 with no barrier, it gave a saddle in one. ", "Energies are electronic ones, extrapolated to no smearing, with no zero-point, thermal or entropy terms and no spin–orbit coupling. They hold for this slab and coverage, and the slab's size wasn't varied for this case.", "A surface that earlier steps prepared may not be in its lowest form. "], "doubts": ["The alloy is one random arrangement, with each layer half Ge and every dimer Si–Ge, whereas Ge gathers at a real face.", "Some of these results are doubtful; see the notes after them."], "reacting_bonds": {"mechanism_searched": "The reacting Si atom and its Cl₂ are drawn away from every atom that holds them.", "site_and_mechanism": "with its two neighbours drawn together", "bonds_to_break": ["Si55–Si47", "Si55–Si48"], "pairs_that_the_search_drew_together": ["Si47–Si48"]}, "outcome": "Two saddles were found on the path. The step's largest rise is from the surface before the step to the products apart.", "values": [{"quantity": "barrier", "definition": "The energy of saddle 2 less that of the surface before the step. It's the path's largest rise from a minimum to a later saddle.", "eV": {"r²SCAN+rVV10": 2.3, "HSE06-D3(BJ)": 2.41, "rev-vdW-DF2": 1.87, "RPBE": 1.71}}, {"quantity": "reverse barrier", "definition": "The energy of saddle 2 less that of the path's end. It's the largest such rise on the way back from the path's end.", "eV": {"r²SCAN+rVV10": 0.07, "HSE06-D3(BJ)": 0.1, "rev-vdW-DF2": 0.18, "RPBE": 0.19}}, {"quantity": "largest rise", "definition": "Each method's own largest rise from one state to a later one, between the reactants and the products, among the states that it calculated. In r²SCAN+rVV10 it's from the surface before the step to the products apart.", "eV": {"r²SCAN+rVV10": 2.98, "HSE06-D3(BJ)": 3.24, "rev-vdW-DF2": 2.44, "RPBE": 1.71}}, {"quantity": "reaction energy", "definition": "The energy of the products apart less that of the surface before the step. It's negative where the step releases energy. The surface after is the lowest of 2 relaxed forms.", "eV": {"r²SCAN+rVV10": 2.98, "HSE06-D3(BJ)": 3.24, "rev-vdW-DF2": 2.44, "RPBE": 1.2}}, {"quantity": "reaction energy before anything leaves", "definition": "The energy of the path's end less that of the surface before the step.", "eV": {"r²SCAN+rVV10": 2.23, "HSE06-D3(BJ)": 2.31, "rev-vdW-DF2": 1.69, "RPBE": 1.52}}, {"quantity": "desorption energy of what leaves", "definition": "The energy of the products apart less that of the path's end. It includes the surface's relaxation afterwards, and no barrier to it was searched for.", "eV": {"r²SCAN+rVV10": 0.75, "HSE06-D3(BJ)": 0.92, "rev-vdW-DF2": 0.75, "RPBE": -0.31}}], "notes": ["A separate search over sites and conformers found no product of this equation alone that lies more than 0.05 eV below this path's."], "states": {"about": "All of these are r²SCAN+rVV10's, unless a key names another method. An atom's number is its place in the cell, and a bonded neighbour is any atom within about 1.3 times the sum of the covalent radii, which at a saddle can be a mere contact. Energies count from the surface before the step, with any arriving gas far away. An imaginary wavenumber is from DFT's curvature along a direction that the optimiser's model gave, so its size is roughly a lower limit. A slab's gap and edges are those of the whole thin slab at its k-points, surface states and underside included, so they aren't the material's own. Those points omit Γ, so they can overstate even the slab's gap, and serve only to compare states. Where a molecule has no bound empty level, its LUMO is a state of its box. The dipole is the whole cell's, and is positive where its positive end is on top. Bader's charges are left out where their basins were doubtful, and on a slab with covalent bonds between like atoms, where their signs can mislead. Hirshfeld's are on another scale, and are usually several times smaller. ", "in_order": [{"state": "the surface before the step", "is": "a minimum", "energy_eV": 0.0, "lengths_Å": {"Si55–Si47": 2.36, "Si55–Si48": 2.38, "Si47–Si48": 3.84}, "bonded_neighbours_Å": {"Si47": "Si55 2.36, Ge38 2.39, Ge50 2.40, Ge39 2.42", "Si48": "Si35 2.37, Si55 2.38, Si40 2.41, Ge56 2.41", "Si55": "Cl81 2.06, Cl79 2.07, Si47 2.36, Si48 2.38"}, "hirshfeld_charges_e": {"Si47": 0.01, "Si48": 0.0, "Si55": 0.17}, "gap_eV": {"r²SCAN+rVV10": 1.53, "HSE06-D3(BJ)": 1.94}, "band_edges_from_the_vacuum_eV": {"r²SCAN+rVV10": {"highest_filled": -6.3, "lowest_empty": -4.77}, "HSE06-D3(BJ)": {"highest_filled": -6.59, "lowest_empty": -4.65}}, "dipole_e_Å": -0.9}, {"state": "the path's start", "is": "a minimum", "energy_eV": 0.0, "lengths_Å": {"Si55–Si47": 2.37, "Si55–Si48": 2.38, "Si47–Si48": 3.84}}, {"state": "saddle 1", "is": "a saddle", "energy_eV": 1.71, "lengths_Å": {"Si55–Si47": 3.6, "Si55–Si48": 2.36, "Si47–Si48": 3.41}, "bonded_neighbours_Å": {"Si47": "Ge39 2.38, Ge38 2.41, Ge50 2.43", "Si48": "Si55 2.36, Si35 2.38, Si40 2.42, Ge56 2.46", "Si55": "Cl81 2.03, Cl79 2.03, Cl80 2.16, Si48 2.36"}, "hirshfeld_charges_e": {"Si47": -0.07, "Si48": 0.01, "Si55": 0.26}, "gap_eV": {"r²SCAN+rVV10": 1.02, "HSE06-D3(BJ)": 1.39}, "dipole_e_Å": -0.64, "other_bonds_since_the_reactants": "Si55–Cl80 formed"}, {"state": "intermediate 1", "is": "a minimum", "energy_eV": 1.68, "lengths_Å": {"Si55–Si47": 3.73, "Si55–Si48": 2.36, "Si47–Si48": 3.29}, "other_bonds_since_the_reactants": "Si55–Cl80 formed, and Ge56–Cl80 parted"}, {"state": "saddle 2", "is": "a saddle", "energy_eV": 2.3, "lengths_Å": {"Si55–Si47": 4.19, "Si55–Si48": 2.86, "Si47–Si48": 3.02}, "bonded_neighbours_Å": {"Si47": "Ge38 2.40, Ge39 2.40, Ge50 2.50", "Si48": "Si40 2.41, Si35 2.47, Si55 2.86, Ge56 2.51", "Si55": "Cl81 2.06, Cl79 2.07, Cl80 2.30, Si48 2.86"}, "hirshfeld_charges_e": {"Si47": 0.01, "Si48": 0.02, "Si55": 0.23}, "gap_eV": {"r²SCAN+rVV10": 0.78, "HSE06-D3(BJ)": 1.08}, "dipole_e_Å": -0.73, "other_bonds_since_the_reactants": "Si55–Cl80 formed"}, {"state": "the path's end", "is": "a minimum", "energy_eV": 2.23, "lengths_Å": {"Si55–Si47": 4.47, "Si55–Si48": 3.55, "Si47–Si48": 2.98}, "bonded_neighbours_Å": {"Si47": "Ge38 2.40, Ge39 2.41, Ge50 2.55", "Si48": "Si35 2.39, Si40 2.40, Ge56 2.53", "Si55": "Cl79 2.09, Cl81 2.11, Cl76 2.67"}, "hirshfeld_charges_e": {"Si47": 0.04, "Si48": 0.03, "Si55": 0.17}, "gap_eV": {"r²SCAN+rVV10": 0.75, "HSE06-D3(BJ)": 1.08}, "dipole_e_Å": -0.96, "other_bonds_since_the_reactants": "Si55–Cl76 formed"}, {"state": "the surface after the step", "is": "a minimum", "lengths_Å": {"Si47–Si48": 2.99}, "bonded_neighbours_Å": {"Si47": "Ge38 2.39, Ge39 2.41, Ge50 2.55", "Si48": "Si35 2.37, Si40 2.40, Ge56 2.53"}, "hirshfeld_charges_e": {"Si47": 0.04, "Si48": 0.03}, "gap_eV": {"r²SCAN+rVV10": 0.73, "HSE06-D3(BJ)": 1.07}, "band_edges_from_the_vacuum_eV": {"r²SCAN+rVV10": {"highest_filled": -6.32, "lowest_empty": -5.59}, "HSE06-D3(BJ)": {"highest_filled": -6.59, "lowest_empty": -5.51}}, "dipole_e_Å": -0.87}, {"state": "the leaving gas", "is": "a molecule of SiCl₂", "bonded_neighbours_Å": {"Si55": "Cl81 2.08, Cl79 2.08"}, "hirshfeld_charges_e": {"Si55": 0.26}, "homo_lumo_gap_eV": {"r²SCAN+rVV10": 3.3, "HSE06-D3(BJ)": 4.11}}]}, "structures": {"about": "Positions in Å of the reacting groups and the atoms that hold them, with the vacuum along +z. The minima and saddles are r²SCAN+rVV10's. The slab is periodic in its plane, so two bonded atoms may be printed a cell apart.", "the path's start": "Si35 13.82 11.03 12.42; Ge38 11.07 8.35 12.43; Ge39 8.34 11.07 12.66; Si40 11.09 13.82 12.61; Si47 9.77 9.64 13.98; Si48 12.50 12.34 13.89; Ge50 8.80 7.77 15.12; Si55 11.11 11.05 15.32; Ge56 14.34 13.24 15.14; Cl76 7.78 14.36 17.32; Cl79 9.77 12.50 15.94; Cl80 13.77 13.75 17.17; Cl81 11.69 10.44 17.20", "saddle 1": "Si35 13.79 10.94 12.44; Ge38 11.01 8.42 12.44; Ge39 8.42 10.99 12.56; Si40 11.10 13.83 12.62; Si47 10.01 9.96 14.00; Si48 12.48 12.31 13.90; Ge50 8.89 8.04 14.99; Si55 11.92 12.11 16.18; Ge56 14.58 13.20 14.82; Cl76 7.80 13.87 17.22; Cl79 10.95 13.85 16.59; Cl80 13.79 12.56 17.15; Cl81 11.09 10.68 17.35", "the path's end": "Si35 13.73 11.02 12.41; Ge38 11.08 8.41 12.38; Ge39 8.39 11.06 12.59; Si40 11.10 13.80 12.56; Si47 10.09 9.97 13.91; Si48 12.17 12.10 13.87; Ge50 8.98 8.00 15.09; Si55 10.85 13.11 17.01; Ge56 14.18 13.07 15.07; Cl76 8.25 13.67 17.10; Cl79 10.96 13.79 18.97; Cl80 13.83 13.52 17.18; Cl81 10.64 11.03 17.35"}, "notes_on_the_results": {"doubts": ["The layer is crowded, with a Cl of the reacting atom 3.05 Å from another atom's, and the energies include that strain or its relief.", "By intermediate 1, Ge56–Cl80 parted too. The equation doesn't show that, and the energies include it.", "Another proposed path, which might be lower, came to nothing in DFT. The path has a hump, beyond which no minimum was found."]}, "run_times": ["search for the lowest product with the learned potential PET-MAD and D3(BJ), 2 runs (82 atoms): 107 to 207 s each on 16 vCPUs (AMD EPYC).", "r²SCAN+rVV10 relaxation in VASP, with the learned potential PET-MAD choosing the steps (80 atoms): 689 s on 16 vCPUs (AMD EPYC).", "r²SCAN+rVV10 single point in VASP, after a rough start in RPBE, 13 runs (79 to 82 atoms): 250 to 2,183 s each on 32 vCPUs (AMD EPYC, Intel Xeon).", "r²SCAN+rVV10 relaxation of a molecule in VASP, with the learned potential PET-MAD choosing the steps, 2 runs (2 to 3 atoms): 55 to 57 s each on 8 vCPUs (AMD EPYC).", "r²SCAN+rVV10 single point of a molecule in VASP, after a rough start in RPBE, 2 runs (2 to 3 atoms): 91 to 167 s each on 8 vCPUs (AMD EPYC).", "r²SCAN+rVV10 relaxation in VASP, with the learned potential PET-MAD choosing the steps, 6 runs (79 to 82 atoms): 328 to 1,450 s each on 32 vCPUs (AMD EPYC, Intel Xeon).", "relaxations with the learned potential PET-MAD and D3(BJ) (82 atoms): 109 s on 8 vCPUs (AMD EPYC).", "search for the step's paths with the learned potential PET-MAD and D3(BJ) (82 atoms): 1,769 s on 16 vCPUs (Intel Xeon).", "starts for a second search with the learned potential PET-MAD and D3(BJ) (82 atoms): 223 s on 8 vCPUs (AMD EPYC).", "searches for saddles and their ends with a learned potential, and not DFT (82 atoms): 71 s on one shared H100.", "single points on a second search's paths with the learned potential PET-MAD and D3(BJ) (82 atoms): 32 s on 4 vCPUs (Intel Xeon).", "r²SCAN+rVV10 search for saddles and their ends in VASP, with the learned potential PET-MAD choosing the steps (82 atoms): 84,184 s on 32 vCPUs (AMD EPYC).", "first guesses at the step's saddles with the learned potential PET-MAD and D3(BJ) (82 atoms): 127 s on 16 vCPUs (Intel Xeon).", "relaxations with a learned potential, and not DFT (79 atoms): 9 s on one shared H100.", "checks of the proposed structures with the learned potential PET-MAD and D3(BJ) (82 atoms): 20 s on 8 vCPUs (AMD EPYC).", "rev-vdW-DF2 single point of a molecule in VASP, after a rough start in RPBE (3 atoms): 84 s on 8 vCPUs (Intel Xeon).", "RPBE single point of a molecule in VASP, after a rough start in RPBE (3 atoms): 45 s on 8 vCPUs (Intel Xeon).", "HSE06-D3(BJ) single point of a molecule in VASP, after a rough start in RPBE (3 atoms): 22 s on 8 vCPUs (Intel Xeon).", "rev-vdW-DF2 single point in VASP, after a rough start in RPBE, 5 runs (79 to 82 atoms): 262 to 943 s each on 16 vCPUs (AMD EPYC, Intel Xeon).", "RPBE single point in VASP, after a rough start in RPBE, 5 runs (79 to 82 atoms): 166 to 487 s each on 16 vCPUs (AMD EPYC, Intel Xeon).", "HSE06-D3(BJ) single point in VASP, after a rough start in RPBE, 5 runs (79 to 82 atoms): 1,065 to 6,784 s each on 32 vCPUs (AMD EPYC).", "r²SCAN+rVV10 force constants by finite differences in VASP, 5 runs (79 to 82 atoms): 4,128 to 6,391 s each on 32 vCPUs (AMD EPYC, Intel Xeon).", "r²SCAN+rVV10 force constants by finite differences in VASP (3 atoms): 416 s on 8 vCPUs (Intel Xeon)."]}